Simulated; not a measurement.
{"formula": "Na2YSbTe4", "space_group": "P2/m", "property": "Mössbauer parameters", "of": {"nucleus": "121Sb"}, "method": {"name": "r²SCAN+rVV10", "program": "dft", "known_error": "In our tests its isomer shifts missed 16 measured ones by 0.5 mm/s on average, and its quadrupole couplings missed 83 measured ones of various elements, three of them Sb's, by 10% in the median."}, "notes": ["The parameters are for atoms at rest. Velocities are for the γ ray of 37.13 keV. The coupling is eQVzz, for the ground level's tabulated quadrupole moment Q of −543 mb (Stone, IAEA, INDC(NDS)-0833, 2021).", "The isomer shift is against InSb, from the density at the nucleus by a straight line that is fitted to the measured shifts of 16 sites. In our tests that line put InSb itself at +0.47 mm/s, and not at zero. How well it ranks similar crystals hasn't been tested.", "Spin–orbit coupling is left out, which can move the gradients at and beside Sb and Te. In our tests it moved some heavy elements' by next to nothing, and Bi's in Bi₂Se₃ by over half.", "The remaining notes are on the crystal's structure and ground state.", "The gap in r²SCAN+rVV10 is typically 20 to 30% too narrow, by our tests."], "structure": {"cell": {"a": 7.655, "b": 4.392, "c": 7.835, "beta": 108.76}, "sites": [["Na", "1a", 0, 0, 0], ["Na", "1e", 0.5, 0.5, 0], ["Y", "1f", 0, 0.5, 0.5], ["Sb", "1g", 0.5, 0, 0.5], ["Te", "2m", 0.2462, 0, 0.7339], ["Te", "2n", 0.2562, 0.5, 0.2659]], "relaxed_in": "r²SCAN+rVV10", "starting_structure": "a calculated one from the Alexandria database"}, "values": {"sites": {"Sb": {"isomer_shift_mm_per_s": -7.17, "quadrupole_coupling_mm_per_s": -0.93, "Vzz_1e21_V_per_m2": 2.11, "asymmetry": 0.47, "Vzz_axis": "at 44° to its shortest bond (to Te)"}}}, "ground_state": {"method": "r²SCAN+rVV10", "program": "dft", "energy_above_hull_meV_per_atom": 5, "magnetic_order": "none"}, "notes_on_the_results": {"notes": ["By Löwdin's projections, Sb's valence shell holds 1.95 s and 2.57 p electrons, of which the p orbital along the axis of Vzz holds 0.84 electrons, and the two across it 0.87 each on average. These counts move charge from anions to cations, so they compare only between sites with like neighbours, and to about 0.03 electron. In our tests an imbalance of under 0.2 electron followed the gradient poorly. In a few test crystals an s electron was worth about −19 mm/s of shift, and a p electron +1."]}, "run_times": {"this_property": ["r²SCAN+rVV10 single point with electric field gradients (8 atoms, 144 k-points): 37 s on 4 vCPUs (Intel Xeon).", "r²SCAN+rVV10 single point (8 atoms, 144 k-points): 47 s on 4 vCPUs (Intel Xeon).", "Together these used 5.6 vCPU-minutes."]}}